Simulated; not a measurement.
{"formula": "ZnPtTeO6", "space_group": "P4_2nm", "property": "refractive index and optical absorption", "method": {"name": "r²SCAN by independent particles, moved to HSE06's gap, without excitons, local fields, phonons or spin–orbit coupling", "program": "dft", "known_error": "In our tests on 54 crystals with direct gaps over 1.2 eV, it missed the refractive index measured below the gap by 3% on average, while Abbe numbers were about a quarter too high, and absorption near the edge was often only half the measured."}, "notes": ["The onsets share the error of HSE06's gap. We have no test on such crystals, and in our tests on nine compounds of Pd, Pt or Ir without moments, none an oxide, fluoride or chloride, HSE06 missed the measured gap by 0.3 eV on average, either way.", "The remaining notes are on the crystal's structure and ground state.", "The gap of an oxide of Zn, Cd, In or tetravalent Sn in r²SCAN is often half the real one."], "caution": "Some of these results are doubtful; see the notes after them.", "values": {"refractive_index_at_long_wavelengths": 2.36, "electronic_permittivity": 5.58, "refractive_index_at_589_nm": 2.49, "refractive_index_at_589_nm_by_polarisation": {"across c": 2.41, "along c": 2.64}, "birefringence_at_long_wavelengths": 0.211, "birefringence_at_589_nm": 0.235, "abbe_number": null, "onset_of_direct_absorption_at_1_per_μm_eV": 3.03, "onset_above_band_gap_eV": 0.82, "onset_of_direct_absorption_at_10_per_μm_eV": 3.71, "direct_absorption_at_589_nm_per_μm": 0, "efficiency_of_an_ideal_solar_cell_0.5_μm_thick_by_direct_absorption_percent": 4.4}, "structure": {"cell": {"a": 4.613, "c": 9.292}, "sites": [["Zn", "2a", 0, 0, 0], ["Pt", "2a", 0, 0, 0.3327], ["Te", "2a", 0, 0, 0.6683], ["O", "4c", 0.1882, 0.1882, 0.5041], ["O", "4c", 0.1928, 0.1928, 0.8275], ["O", "4c", 0.2003, 0.2003, 0.1671]], "relaxed_in": "r²SCAN", "starting_structure": "a guess, made by putting other elements into another crystal's structure, and relaxing or resizing it with learned potentials"}, "ground_state": {"method": "r²SCAN", "program": "dft", "energy_above_hull_meV_per_atom": 0, "magnetic_order": "none"}, "notes_on_the_results": {"notes": ["Every transition is moved up by 1.24 eV, which makes the least direct gap 2.21 eV, as in HSE06. That is also its band gap.", "The transition across r²SCAN's least direct gap, at A, is forbidden or nearly so: its Kane energy 2|p|²/m is under 0.01 eV. The first transition at that point whose mean Kane energy is 1 eV or more lies 1.69 eV higher.", "Direct absorption that is under 1 per μm, but can still matter in a thick piece, begins at the least direct gap of 2.21 eV.", "Some polarisation reaches 1 per μm at 2.88 eV, and at 3.29 eV all of them do, a spread of 0.41 eV. By axis, it is first reached at 2.88 eV across c and 3.29 eV along c.", "Up to 9 eV, the mean ε₂, smoothed by 0.1 eV, has peaks of 6.9 at 4.6 eV and 5.3 at 6.0 eV.", "The mean index rises by 0.1147 from 656 to 486 nm, for an Abbe number of 13.0, which doesn't count, since the crystal absorbs at or near those wavelengths.", "Sunlight (AM1.5G) offers 10.5 mA/cm² above the band gap of 2.21 eV, of which a film 500 nm thick on a mirror, with no reflection at its front, absorbs 2.5. With only the radiative loss of a perfect absorber with that gap, a film's efficiency would be 4.4%. That is as uncertain as the absorption near the edge.", "The shift exceeds the gap that it corrects, so the strength of the absorption near the edge is uncertain. If p, d or f levels of Pt and Te form a band edge, spin–orbit coupling mixes them, which can brighten a weak or forbidden transition, though not one that parity forbids, and can shrink the spread between polarisations.", "Spin–orbit coupling, which is left out, widens the least direct gap by 0.08 eV, and may move the onsets by as much.", "The remaining notes are on the crystal's structure and ground state.", "Learned potentials relaxed some other structures of this formula and put them higher, and DFT didn't calculate them, so one may still be lower."]}, "run_times": {"this_property": ["HSE06 single point with band energies (18 atoms, 64 k-points, bands at 1 k-point): 20 s on 16 vCPUs (AMD EPYC).", "r²SCAN single point with independent-particle optics (18 atoms, 100 k-points, 50-point k-mesh for the optics, 139 bands, k·p interpolation between the k-points): 39 s on 4 vCPUs (AMD EPYC).", "r²SCAN single point with independent-particle optics (18 atoms, 100 k-points, 1 k-point for the optics, 33 empty bands): 24 s on 4 vCPUs (AMD EPYC).", "Together these used 9.5 vCPU-minutes."]}}